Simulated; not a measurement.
{"formula": "Ba3GaSb3", "space_group": "Pnma", "property": "refractive index and optical absorption", "method": {"name": "r²SCAN+rVV10 by independent particles, moved to HSE06's gap, without excitons, local fields, phonons or spin–orbit coupling", "program": "dft", "known_error": "In our tests on 54 crystals with direct gaps over 1.2 eV, it missed the refractive index measured below the gap by 3% on average, while Abbe numbers were about a quarter too high, and absorption near the edge was often only half the measured."}, "notes": ["If p, d or f levels of Sb form a band edge, spin–orbit coupling mixes them, which can brighten a weak or forbidden transition, though not one that parity forbids, and can shrink the spread between polarisations.", "The remaining notes are on the crystal's structure and ground state.", "Without spin–orbit coupling, a narrow gap in r²SCAN+rVV10 of a compound of Sb, Te, Hg or Tl can be too wide as well as too narrow.", "With spin–orbit coupling a gap in r²SCAN+rVV10 is usually too narrow, so it needn't be nearer the real one than the gap without."], "caution": "Some of these results are doubtful; see the notes after them.", "values": {"refractive_index_at_long_wavelengths": 3.21, "electronic_permittivity": 10.3, "refractive_index_at_589_nm": 3.66, "refractive_index_at_589_nm_by_polarisation": {"along a": 3.64, "along b": 3.71, "along c": 3.64}, "birefringence_at_long_wavelengths": 0.201, "birefringence_at_589_nm": 0.077, "abbe_number": null, "onset_of_direct_absorption_at_1_per_μm_eV": 1.07, "onset_above_band_gap_eV": 0.24, "onset_of_direct_absorption_at_10_per_μm_eV": 1.66, "direct_absorption_at_589_nm_per_μm": 22, "efficiency_of_an_ideal_solar_cell_0.5_μm_thick_by_direct_absorption_percent": 22.8}, "structure": {"cell": {"a": 14.139, "b": 21.175, "c": 7.158}, "sites": [["Ba", "4c", 0.0165, 0.25, 0.176], ["Ba", "4c", 0.2346, 0.25, 0.6995], ["Ba", "8d", 0.0094, 0.0768, 0.7708], ["Ba", "8d", 0.2378, 0.0768, 0.3048], ["Ga", "8d", 0.1264, 0.6634, 0.5153], ["Sb", "4c", 0.2681, 0.25, 0.209], ["Sb", "4c", 0.4809, 0.25, 0.8195], ["Sb", "8d", 0.0126, 0.5897, 0.7304], ["Sb", "8d", 0.241, 0.5898, 0.3014]], "relaxed_in": "r²SCAN+rVV10", "starting_structure": "a calculated one from the Materials Project"}, "ground_state": {"method": "r²SCAN+rVV10", "program": "dft", "energy_above_hull_meV_per_atom": 0, "magnetic_order": "none"}, "notes_on_the_results": {"notes": ["Every transition is moved up by 0.26 eV, which makes the least direct gap 0.83 eV, as in HSE06. That is also its band gap.", "The transition across r²SCAN+rVV10's least direct gap, at Γ, is forbidden or nearly so: its Kane energy 2|p|²/m is under 0.01 eV. The first transition at that point whose mean Kane energy is 1 eV or more lies 0.65 eV higher.", "Some polarisation reaches 1 per μm at 1.04 eV, and at 1.18 eV all of them do, a spread of 0.15 eV. By axis, it is first reached at 1.04 eV along a, 1.08 eV along b and 1.18 eV along c.", "Up to 8 eV, the mean ε₂, smoothed by 0.1 eV, has a peak of 12 at 3.8 eV.", "Light of 589 nm lies above the direct gap, so the index there is the real part of a complex one, which we haven't tested and which can change fast with the wavelength. The mean index doesn't rise from 656 nm to 486, where it is 3.70 and 3.44, so it has no Abbe number.", "Sunlight (AM1.5G) offers 52.7 mA/cm² above the band gap of 0.83 eV, of which a film 500 nm thick on a mirror, with no reflection at its front, absorbs 45.4. With only the radiative loss of a perfect absorber with that gap, a film's efficiency would be 22.8%.", "Spin–orbit coupling, which is left out, narrows the least direct gap by 0.22 eV, and may move the onsets by as much.", "The onsets share the error of HSE06's gap. In our tests on 27 semiconductors to which it gave under 1 eV, HSE06 missed the measured gap by 0.2 eV on average.", "The remaining notes are on the crystal's structure and ground state.", "The ground state's band edges weren't searched for again with spin–orbit coupling, so its gap with that may be too wide."]}, "run_times": {"this_property": ["HSE06 single point (56 atoms, 4 k-points): 43 s on 32 vCPUs (AMD EPYC).", "r²SCAN+rVV10 single point with independent-particle optics (56 atoms, 16 k-points, 8-point k-mesh for the optics, 829 bands, k·p interpolation between the k-points): 4.2 min on 16 vCPUs (AMD EPYC).", "r²SCAN+rVV10 single point with independent-particle optics (56 atoms, 16 k-points, 1 k-point for the optics, 215 empty bands): 3.3 min on 16 vCPUs (AMD EPYC).", "Together these used 2.4 vCPU-hours."]}}